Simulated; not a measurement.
{"formula": "MgSe", "space_group": "Fm-3m", "property": "point defect", "of": {"defect": "Zn on Mg's site"}, "method": {"name": "r²SCAN supercell at one k-point, searched from several starting structures in PBEsol, corrected for its size, and set against HSE06's band edges", "program": "VASP 6.6.1, with our DFT code for the band edges and the permittivity, and pydefect 0.10.1 for the correction", "known_error": "This sort of defect wasn't checked systematically, but donors' levels deeper than 0.1 eV were 0.4 eV from measured ones on average, and anion vacancies' 0.6 eV, and localised holes were up to 0.8 eV too deep; formation energies were 0.5 eV off for Schottky and Frenkel pairs, nearly all in halides, and a like calculation of neutral oxygen vacancies was 0.8 eV off."}, "notes": ["Charges from +2 to −2 were calculated, in a supercell of 54 atoms whose images lie 11.6 Å apart. There, at one mean-value k-point, away from Γ, VASP relaxed twelve defect structures with PBEsol, and then, with r²SCAN, the best at each charge that the defect held. A relaxation stops, often at its first step in the second functional, once it is predicted to gain under 4 meV more in the first or 8 meV in the second, and that gain is counted. One that runs out of steps may have up to 50 meV left. The size correction (after Kumagai and Oba) uses a static permittivity of 17.2.", "Aligned by the mean electrostatic potential, HSE06's valence-band top lies 0.32 eV below r²SCAN's, and its conduction-band bottom 0.11 eV below r²SCAN's, whose gap is 2.44 eV with the supercell's settings. Unless it is said below, a deep level stays put while those edges move, so its depth changes by that edge's shift.", "The remaining notes are on the crystal's structure and ground state.", "A real form can lie above another if it is made at high pressure or temperature. DFT can also misrank two forms, as r²SCAN puts rutile above anatase, and hcp Co above bcc.", "The gap in r²SCAN is typically 20 to 30% too narrow, by our tests."], "caution": "Some of these results are doubtful; see the notes after them.", "values": {"host_band_gap_eV": 2.66, "stable_charges": [1, 0], "transition_levels": [{"charges": "+1/0", "above_valence_band_eV": 0.07, "below_conduction_band_eV": 2.58}], "formation_energy_with_fermi_level_at_valence_band_top_eV": {"+1": 0.7, "0": 0.77, "-1": 3.69, "-2": 7.0}, "formation_energy_with_fermi_level_in_mid_gap_eV": 0.77, "growth_for_these_energies": {"favours_the_defect": "most", "chemical_potentials_from_elements_at_0_K_eV": {"Zn": 0.0, "Mg": -1.22}, "in_equilibrium_with": ["solid ZnSe from the Materials Project"]}, "unpaired_electrons": {"+1": 1, "0": 0}}, "structure": {"cell": {"a": 5.473}, "sites": [["Mg", "4a", 0, 0, 0], ["Se", "4b", 0.5, 0.5, 0.5]], "relaxed_in": "r²SCAN", "starting_structure": "a measured one from the Crystallography Open Database"}, "ground_state": {"method": "r²SCAN", "program": "our DFT code", "energy_above_hull_meV_per_atom": 11, "magnetic_order": "none"}, "notes_on_the_results": {"notes": ["At the level (+1/0) the hole is localised on a pair of Se that were 3.80 Å apart, though it is at the point of spreading. Its energy is taken from the orbital that it empties, in the distorted cell with that orbital filled, since r²SCAN would spread it out, and moves with the valence-band top from r²SCAN to HSE06. No negative state was found to be stable in the gap (though the crossing (0/−1) lies only 0.26 eV inside the conduction band).", "At a charge of 0, it has 6 Se at 2.69 Å, where Mg had 6 Se at 2.74 Å. At a charge of +1 the defect has the localised hole. It is shared by two Se, which close from 3.80 to 3.27 Å and hold 36% and 34% of its orbital.", "These further numbers aren't settled. The distortion that traps the hole costs 1.03 eV, so that its light would peak at 1.56 eV.", "The level (+1/0) lies so near the valence-band top that the charge +1 may not be stable. An electron that might trap itself beside it wasn't sought. Only the nearest neighbours are listed, so longer bonds may be left out. HSE06 often makes so wide a gap too narrow, by a few tenths of an eV or, in the widest, by over 2 eV, so levels may lie further from one edge or both than is given, and one just inside the true gap may be missed. The edges' error also passes into the formation energies of charged states, and of those with a shallow or localised carrier.", "The remaining notes are on the crystal's structure and ground state.", "The crystal lies 11 meV per atom above another structure of this formula, one from the Materials Project in space group P6_3mc."]}, "run_times": {"this_property": ["Our DFT code, r²SCAN single point (2 atoms, 6×6×6 k-mesh): 4 s on 4 vCPUs (AMD EPYC).", "Our DFT code, HSE06 single point with band energies (2 atoms, 6×6×6 k-mesh, bands at 1 k-point): 6 s on 16 vCPUs (AMD EPYC).", "Our DFT code, r²SCAN single point with band energies (2 atoms, 432 k-points, bands at 4 k-points): 6 s on 4 vCPUs (AMD EPYC).", "Our DFT code, r²SCAN DFPT Γ-point phonons, permittivity and Born charges with their ground state (2 atoms, 6×6×6 k-mesh, further k-points of its own for the field's response): 9 s on 4 vCPUs (Intel Xeon).", "pydefect, finite-size charge corrections, 17 runs: 2 to 4 s each on 4 vCPUs, summing to 53 s.", "Its runs, timed or not, include those on the perfect crystal, and any on an element, but not those behind its hull of competing phases."]}}